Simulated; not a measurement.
{"material": "amorphous Si₅₃B₂₃Ge₁₅Zr₉ oxide", "family": "silicate glasses and oxynitrides", "design": {"base": "Si", "second": "Zr", "second_percent": 9, "third": "B", "third_percent": 23, "fourth": "Ge", "fourth_percent": 15, "nitrogen": 0}, "nominal_atomic_percent": {"B": 7.97, "Ge": 5.2, "O": 65.34, "Si": 18.37, "Zr": 3.12}, "method": "One cell of this glass, which learned potentials quenched from the melt and DFT then relaxed. One cell's values scatter about the glass's. Springs kept the hot anions from pairing. So fast a quench leaves more disorder than a real glass has, and the composition may really crystallise or unmix. VASP then calculated the cells in r²SCAN+rVV10 at one k-point, without spin. A cell counts as relaxed if no force is over 0.15 eV/Å. A learned potential proposes how the ions follow a strain or a field, and directions in which it slides are pinned. That can leave one cell's modulus a fifth too high. The moduli are Voigt's averages, an upper bound. Neighbours are counted within 1.32 times the cation's usual distance to its three nearest anions, and their means are over the cations. The mean bond length averages each kind of bond's median. The formation energy is from the elements' crystals and molecules, whose runs had their own cutoff and k-meshes, with no correction. The electrons' responses are plain r²SCAN's. The spectrum is of independent electrons on a finer mesh, with the empty bands raised by HSE06's shift. Tauc's line is fitted where α is 30,000 to 200,000 per cm, and no gap is given where it ends well below the cells' lowest transitions. The index is at 633 nm, from ε∞ in a finite field, with that spectrum's dispersion.", "check_against_measurements": {"summary": "Against measurements on dense films and bulk glasses of oxides and oxynitrides, this method's mean error, and its root-mean-square error in a change, were: density 1% low and 5% (45 cases); Young's modulus 18% low and 21% (29 cases); index 1% high and 3% (34 cases); dielectric constant κ 3% low and 37% (76 cases); Tauc gap 13% low and 23% (31 cases, and 1 with no value). Over amorphous materials of all sorts, they were 1% high and 2% for 50 bond lengths, and 1% high and 13% for 53 coordination numbers. No formation energy or thermal conductivity was compared.", "properties": {"density": {"bar": "met", "least_change_taken_as_resolved": "12%"}, "Young's modulus": {"bar": "missed, with an error in a change of 21% (23% among films), against a bar of 11% and 64% for predicting no change", "least_change_taken_as_resolved": "26%"}, "refractive index": {"bar": "missed, with an error in a change of 4.1% among films, against a bar of 3.5% and 19% for predicting no change", "least_change_taken_as_resolved": "7%"}, "dielectric constant κ": {"bar": "missed, with an error in a change of 37% (45% among films), against a bar of 15% and 90% for predicting no change", "least_change_taken_as_resolved": "57%"}, "Tauc gap": {"bar": "missed, with an error in a change of 23%, against a bar of 9% and 39% for predicting no change", "least_change_taken_as_resolved": "26%"}, "mean bond length": {"bar": "missed, with an error in a change of 2.7% among films, against a bar of 2% and 22% for predicting no change", "least_change_taken_as_resolved": "4%"}, "mean coordination number": {"bar": "missed, with an error in a change of 13% (15% among films), against a bar of 10% and 69% for predicting no change", "least_change_taken_as_resolved": "17%"}}}, "atoms_in_the_cell": {"B": 8, "Ge": 6, "O": 66, "Si": 18, "Zr": 3}, "density_g_per_cm3": 2.63, "youngs_modulus_gpa": 38.245, "mean_coordination": 3.943, "mean_bond_length_angstrom": 1.651, "formation_energy_ev_per_atom": -2.673, "bulk_modulus_gpa": 21.198, "shear_modulus_gpa": 15.945, "failures": [], "structure_from_the_learned_potential": {"cubic_cell_side_angstrom": 11.488, "positions_angstrom": {"B": [[5.525, 3.741, 10.543], [1.906, 9.252, 0.843], [1.488, 10.745, 2.638], [4.034, 5.393, 0.274], [11.256, 10.249, 1.111], [7.334, 3.594, 8.685], [1.044, 8.878, 6.305], [2.126, 6.896, 5.75]], "Ge": [[10.418, 3.289, 0.477], [10.669, 5.821, 0.86], [10.007, 9.327, 5.274], [7.073, 0.406, 11.081], [3.524, 1.021, 2.849], [8.885, 5.85, 8.36]], "O": [[10.46, 6.374, 8.815], [0.651, 9.52, 0.367], [9.998, 10.39, 0.629], [10.526, 4.224, 6.133], [0.723, 9.232, 7.573], [6.699, 6.997, 0.197], [0.139, 6.714, 11.18], [10.787, 11.389, 7.473], [11.142, 2.331, 10.683], [9.976, 6.938, 1.995], [4.013, 1.238, 8.25], [9.452, 2.203, 1.442], [5.935, 8.621, 9.957], [7.119, 1.993, 0.291], [0.277, 9.11, 5.196], [2.561, 4.575, 3.608], [3.928, 10.166, 9.435], [2.793, 8.581, 0.113], [2.093, 0.192, 3.43], [5.862, 0.493, 9.876], [1.13, 6.281, 5.022], [8.491, 11.337, 10.237], [4.45, 0.09, 1.681], [9.6, 4.776, 11.337], [0.16, 10.861, 2.281], [9.227, 8.333, 4.116], [4.689, 1.482, 4.061], [7.67, 4.097, 1.762], [2.218, 8.163, 6.153], [6.85, 2.757, 7.715], [2.972, 2.473, 2.13], [2.09, 2.29, 9.638], [3.843, 6.116, 10.495], [3.054, 5.879, 6.098], [10.475, 9.761, 9.51], [9.653, 9.056, 6.997], [3.561, 4.039, 8.261], [7.453, 6.732, 2.989], [2.249, 9.747, 2.09], [5.576, 10.328, 7.779], [7.228, 1.792, 2.951], [8.493, 8.7, 10.75], [4.421, 7.711, 8.071], [1.551, 6.689, 8.812], [9.466, 5.621, 4.211], [4.969, 4.314, 2.743], [5.212, 9.046, 1.868], [7.636, 6.784, 9.122], [8.598, 4.127, 8.534], [11.438, 4.339, 1.512], [3.014, 4.642, 0.871], [6.262, 10.953, 3.509], [9.702, 11.048, 5.054], [8.031, 3.711, 5.496], [8.693, 6.058, 6.638], [4.444, 6.42, 1.303], [0.689, 4.534, 9.825], [0.126, 2.745, 8.005], [6.816, 10.747, 0.87], [1.534, 3.635, 5.88], [6.626, 3.97, 9.772], [8.966, 1.55, 6.743], [4.572, 2.814, 10.296], [11.274, 1.7, 5.619], [5.335, 4.606, 0.098], [6.762, 1.341, 5.486]], "Si": [[7.65, 2.37, 6.34], [10.172, 0.649, 6.18], [0.319, 6.1, 9.674], [7.298, 7.708, 10.387], [9.006, 6.909, 3.332], [9.379, 10.045, 10.663], [9.156, 4.888, 5.603], [3.429, 4.02, 2.328], [0.631, 2.955, 9.527], [2.065, 4.903, 5.063], [6.252, 1.03, 3.999], [3.565, 2.619, 9.048], [4.938, 9.086, 8.667], [10.748, 9.849, 7.943], [4.816, 11.437, 8.799], [7.855, 2.521, 1.658], [0.112, 3.067, 6.426], [5.686, 10.564, 2.033]], "Zr": [[4.672, 8.055, 0.273], [6.33, 5.525, 1.856], [3.367, 6.04, 8.544]]}}, "structure_relaxed_by_dft": {"cubic_cell_side_angstrom": 11.418, "positions_angstrom": {"B": [[5.543, 3.714, 10.477], [1.83, 9.178, 0.887], [1.438, 10.633, 2.727], [3.998, 5.328, 0.238], [11.122, 10.216, 1.186], [7.332, 3.601, 8.643], [1.076, 8.871, 6.304], [2.148, 6.921, 5.706]], "Ge": [[10.336, 3.277, 0.464], [10.614, 5.814, 0.819], [9.962, 9.29, 5.258], [6.969, 0.401, 11.051], [3.464, 0.994, 2.884], [8.897, 5.833, 8.285]], "O": [[10.495, 6.332, 8.681], [0.574, 9.478, 0.428], [9.883, 10.423, 0.676], [10.459, 4.219, 6.071], [0.738, 9.179, 7.582], [6.639, 6.906, 0.199], [0.178, 6.701, 11.078], [10.739, 11.331, 7.44], [11.094, 2.327, 10.611], [9.893, 6.935, 1.935], [4.022, 1.17, 8.142], [9.358, 2.183, 1.413], [5.911, 8.538, 9.886], [7.013, 2.018, 0.274], [0.312, 9.12, 5.192], [2.465, 4.614, 3.52], [3.86, 9.955, 9.2], [2.708, 8.525, 0.118], [2.07, 0.139, 3.519], [5.644, 0.334, 9.97], [1.116, 6.319, 5.005], [8.367, 11.276, 10.161], [4.397, 0.084, 1.7], [9.542, 4.77, 11.219], [0.105, 10.772, 2.383], [9.204, 8.292, 4.092], [4.627, 1.48, 4.088], [7.611, 4.094, 1.788], [2.27, 8.177, 6.132], [6.806, 2.749, 7.705], [2.869, 2.426, 2.148], [2.119, 2.24, 9.554], [3.851, 6.045, 10.372], [3.074, 5.871, 6.008], [10.382, 9.723, 9.494], [9.605, 8.995, 6.98], [3.575, 3.965, 8.128], [7.375, 6.746, 2.967], [2.189, 9.636, 2.148], [5.673, 10.247, 7.729], [7.141, 1.754, 2.93], [8.431, 8.66, 10.784], [4.582, 7.556, 7.891], [1.634, 6.664, 8.7], [9.388, 5.579, 4.128], [4.881, 4.26, 2.731], [5.157, 8.965, 1.807], [7.675, 6.778, 9.073], [8.6, 4.11, 8.448], [11.356, 4.33, 1.506], [2.961, 4.567, 0.806], [6.164, 10.847, 3.55], [9.62, 11.002, 5.038], [7.952, 3.703, 5.457], [8.639, 6.055, 6.571], [4.357, 6.368, 1.281], [0.782, 4.519, 9.766], [0.14, 2.762, 7.951], [6.814, 10.715, 0.96], [1.536, 3.66, 5.832], [6.649, 4.015, 9.734], [8.93, 1.579, 6.733], [4.621, 2.777, 10.16], [11.223, 1.701, 5.569], [5.299, 4.542, 0.12], [6.72, 1.316, 5.483]], "Si": [[7.597, 2.365, 6.32], [10.118, 0.666, 6.154], [0.405, 6.082, 9.579], [7.275, 7.647, 10.358], [8.94, 6.894, 3.283], [9.287, 10.021, 10.642], [9.088, 4.875, 5.537], [3.342, 3.977, 2.288], [0.67, 2.94, 9.467], [2.036, 4.928, 4.999], [6.184, 1.004, 4.007], [3.589, 2.557, 8.939], [5.003, 8.952, 8.517], [10.69, 9.797, 7.934], [4.773, 11.28, 8.716], [7.768, 2.513, 1.654], [0.121, 3.072, 6.371], [5.629, 10.473, 2.052]], "Zr": [[4.577, 7.984, 0.213], [6.247, 5.506, 1.87], [3.429, 5.96, 8.403]]}}, "run_times": ["melt and quench on the learned potential PET-MAD-S 1.6 (with VASP's single points, to correct its pressure), 6 runs (98 to 101 atoms): 6,378 to 16,834 s each on 4 vCPUs (AMD EPYC, Intel Xeon).", "r²SCAN+rVV10 relaxation in VASP, 6 runs (98 to 101 atoms): 401 to 1,385 s each on 16 vCPUs (AMD EPYC, Intel Xeon).", "r²SCAN response to a field in VASP, 4 runs (98 atoms): 1,730 to 3,724 s each on 16 vCPUs (AMD EPYC).", "r²SCAN response to a field in VASP (again, by damped steps, as the Born charges had missed their sum rule) (98 atoms): 2,982 s on 16 vCPUs (AMD EPYC).", "r²SCAN+rVV10 force constants in VASP, 4 runs (98 atoms): 1,242 to 1,732 s each on 16 vCPUs (AMD EPYC).", "r²SCAN+rVV10 elastic constants in VASP, 6 runs (98 to 101 atoms): 1,840 to 3,839 s each on 16 vCPUs (AMD EPYC, Intel Xeon).", "HSE06 levels in VASP, 4 runs (98 atoms): 141 to 267 s each on 16 vCPUs (AMD EPYC, Intel Xeon).", "r²SCAN optical spectrum in VASP, 4 runs (98 atoms): 717 to 821 s each on 16 vCPUs (AMD EPYC)."]}